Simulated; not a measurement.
{"material": "amorphous SiO₂/largely crystalline HfO₂ with an oxide layer of 50% Ce and 50% Sn", "family": "dipole layers between amorphous silica and largely crystalline hafnia", "design": {"dopant": "Sn", "codopant": "Ce", "share": 50}, "added_cations_1e14_per_cm2": {"Ce": 3.63, "Sn": 3.63}, "method": "Learned potentials made this structure. NEP89 quenched the two films, and PET-MAD relaxed them, and then, with every mass set to 25 u, melted the middle of the stack at 5000 K, held it at 3200 K for 4.5 ps, cooled it to 1400 K in 9 ps and then to 100 K, and relaxed it. r²SCAN at 500 eV (PAW, Γ point, dipole correction) then relaxed it for up to 12 steps, towards 0.12 eV/Å. Atoms tagged 0 stayed where the potentials put them, and those tagged 2 moved as one body. The undoped stacks' and crystalline oxides' values were calculated beforehand in the DFT code, with the same PAW files. A threshold shift is the vacuum step of a blank, which is the same stack with a layer of HfO₂, less this stack's.", "check_against_measurements": "This method missed its check: for six elements, differences between mean shifts were 0.32 V off, where 0.25 was allowed and predicting no change gives 0.44. That supports a large change's direction, and not its size. The other quantities are unchecked. No measured shift was compared for Ce. No measured shift was compared for Sn.", "limits": "There is no silicon channel, gate metal or fixed charge, and the layer was put at the interface by hand. The potentials have no explicit long-range electrostatics. PET-MAD's energies favour large dipoles more than r²SCAN's do, so it probably exaggerates differences between layers. The slab's free faces can set its gap. The melt's height is fixed by an assumed volume for each oxide, which the added thickness mostly repeats.", "note": "This is one small glass. Its step scatters from glass to glass by 0.6 to 1.2 V, depending on the layer, so only the mean of many is a prediction. A state's shares are as the DFT code divides it among the atoms, and another division would give other shares.", "zero_of_the_shifts": "The blank only adds HfO₂ to HfO₂, which should shift nothing, yet its vacuum step lies 0.26 ± 0.05 V from that of the stack with no layer, for an unknown cause. So the zero of these shifts is unsure by about that much, and those from the blank were mostly more negative than the measured ones.", "threshold_shift_of_all_cells_V": {"mean": -0.331, "standard_error": 0.055, "cells": 119, "mean_from_the_stack_with_no_layer": -0.073}, "r2SCAN": {"vacuum_step_hafnia_less_silica_eV": -0.667, "slab_gap_eV": 0.754, "highest_filled_state_shares": {"Si": 0.0, "O": 0.93, "Hf": 0.06, "Sn": 0.0, "Ce": 0.0}, "lowest_empty_state_shares": {"Si": 0.0, "O": 0.04, "Hf": 0.0, "Sn": 0.0, "Ce": 0.95}, "threshold_shift_V": -0.728, "largest_force_left_eV_per_angstrom": 0.099, "dopants": {"Ce": {"effective_coordination_number": 4.66, "oxygen_bond_angstrom": 2.211, "share_of_its_oxygens_on_Si": 0.56, "share_of_its_oxygens_on_Hf": 0.25}, "Sn": {"effective_coordination_number": 5.19, "oxygen_bond_angstrom": 2.033, "share_of_its_oxygens_on_Si": 0.17, "share_of_its_oxygens_on_Hf": 0.61}}, "Si_O_Si_bridges": 42, "oxygens_on_one_Si": 12, "O_O_bonds": 0}, "structure_from_the_learned_potentials": {"cell_angstrom": [10.5, 10.5, 29.0], "elements": "Si O O Si O O O O O O O O O O Si O O O O Si O Si O Si O O O Si O O Si O Si Si O O O O O Si O O Si Si Si Si Si O O O O O O Si Si O O O Si Si Si Si O O O O O O Si Si O O O O Hf O O Hf Hf O O Hf O O O O O Hf Hf O O Hf Hf O O Hf O O O O O Hf O O O Hf Hf Hf O O Hf O O O Hf O O O O O O O O Hf O Hf Hf Hf Hf O O O O O O O O Hf Hf Hf Hf O O O O Sn Ce O O Ce Sn O O O O Sn O Ce O O O O O Ce O Sn O O", "tags": "100111110011010010000000101011011001100100010100000110010011110011111001221221222221111112221121211121212221121212221122112211212111221212221111111111111111111111111111", "positions_angstrom": [[5.7, 5.317, 9.709], [6.033, 1.217, 6.14], [3.886, 8.082, 8.456], [4.197, 4.3, 12.22], [9.488, 0.926, 12.111], [2.611, 7.836, 14.25], [10.318, 0.499, 9.553], [9.068, 3.818, 11.735], [4.447, 2.524, 7.867], [1.002, 2.716, 5.103], [1.376, 1.418, 11.691], [7.11, 4.699, 10.144], [8.086, 0.843, 7.826], [1.367, 7.889, 9.54], [3.244, 1.565, 8.396], [6.092, 9.52, 7.672], [8.711, 9.186, 12.992], [9.304, 9.105, 7.875], [6.905, 5.936, 5.869], [1.547, 9.244, 5.707], [5.449, 5.414, 8.119], [9.769, 4.477, 8.336], [0.288, 3.91, 7.236], [2.596, 6.413, 5.83], [8.644, 6.548, 13.407], [10.462, 9.365, 5.428], [8.082, 9.92, 10.14], [6.982, 0.121, 6.842], [3.633, 5.627, 12.969], [4.59, 4.611, 10.661], [2.14, 1.703, 5.718], [1.692, 6.99, 11.916], [5.491, 8.047, 11.117], [4.805, 9.402, 8.643], [7.857, 9.764, 5.774], [8.944, 3.281, 9.097], [4.232, 7.971, 12.119], [8.753, 5.523, 7.646], [1.642, 5.239, 5.232], [2.92, 1.861, 11.474], [5.622, 3.816, 5.967], [9.032, 7.354, 5.811], [8.516, 5.862, 6.082], [8.495, 7.738, 12.322], [4.952, 2.414, 6.316], [0.185, 0.468, 11.152], [9.152, 8.893, 6.24], [4.192, 6.049, 5.81], [2.104, 0.169, 5.166], [2.278, 7.878, 5.125], [9.487, 4.816, 5.221], [2.906, 1.987, 9.864], [4.232, 1.142, 12.018], [5.515, 5.344, 6.483], [2.284, 7.912, 8.207], [5.302, 9.408, 10.217], [2.138, 6.531, 7.385], [2.01, 1.713, 7.354], [8.948, 10.374, 8.858], [3.061, 7.142, 12.906], [0.721, 7.974, 11.01], [8.074, 3.433, 10.478], [3.814, 0.082, 8.234], [1.738, 9.137, 7.31], [0.174, 5.092, 9.557], [0.744, 9.478, 11.565], [5.631, 6.864, 10.087], [2.806, 3.432, 11.983], [8.737, 7.046, 15.022], [0.465, 4.179, 5.646], [3.65, 2.209, 5.368], [6.928, 8.02, 11.874], [7.248, 10.126, 23.83], [2.001, 3.115, 23.848], [1.996, 8.124, 19.553], [2.001, 10.12, 23.836], [4.444, 6.612, 23.897], [5.171, 10.137, 18.307], [5.873, 3.115, 22.356], [9.688, 3.119, 23.894], [7.248, 3.122, 23.824], [0.628, 10.12, 22.364], [9.69, 6.622, 23.888], [3.169, 3.439, 19.423], [1.4, 10.178, 15.499], [8.248, 3.566, 19.156], [9.224, 0.259, 16.572], [1.894, 1.668, 15.954], [9.165, 4.751, 17.703], [2.0, 6.622, 23.846], [4.444, 3.11, 23.892], [0.63, 3.121, 22.373], [1.744, 4.902, 19.707], [0.406, 4.547, 13.541], [10.013, 4.87, 22.078], [4.581, 2.958, 18.08], [2.037, 8.368, 21.884], [9.109, 8.81, 18.991], [4.527, 7.464, 16.156], [8.118, 1.4, 14.297], [7.285, 8.369, 21.879], [2.554, 8.493, 16.195], [10.011, 8.371, 22.072], [8.144, 6.15, 18.824], [2.04, 4.872, 21.891], [8.543, 8.37, 23.461], [3.292, 1.362, 23.469], [7.461, 8.153, 19.637], [0.741, 6.651, 20.258], [7.286, 4.878, 21.875], [7.499, 1.655, 19.803], [4.443, 10.112, 23.894], [0.835, 3.096, 20.322], [9.69, 10.12, 23.887], [8.54, 1.37, 23.458], [7.283, 1.371, 21.872], [1.139, 10.133, 20.136], [5.762, 10.236, 13.882], [10.012, 1.373, 22.074], [4.757, 1.363, 22.073], [1.196, 1.265, 17.931], [5.253, 3.473, 13.084], [4.762, 4.866, 22.081], [3.292, 8.362, 23.47], [5.948, 3.088, 20.278], [6.812, 4.878, 19.767], [8.54, 4.87, 23.461], [4.528, 6.853, 18.286], [5.874, 10.116, 22.362], [8.523, 3.174, 16.444], [3.925, 1.109, 18.949], [6.474, 10.151, 20.018], [2.036, 1.375, 21.884], [4.76, 8.364, 22.079], [5.404, 4.896, 18.228], [7.25, 6.621, 23.84], [3.267, 6.3, 19.804], [0.631, 6.621, 22.369], [5.879, 6.616, 22.367], [3.295, 4.863, 23.474], [2.067, 1.587, 19.727], [3.88, 8.788, 19.156], [6.126, 8.195, 18.17], [9.686, 7.398, 11.201], [6.361, 1.659, 18.114], [5.74, 8.885, 15.453], [0.639, 4.663, 11.578], [7.29, 7.687, 15.289], [3.204, 2.943, 16.753], [9.203, 3.478, 14.305], [7.463, 1.419, 16.296], [6.008, 6.676, 20.277], [3.979, 9.919, 16.518], [0.521, 4.732, 18.114], [6.589, 10.153, 16.702], [10.285, 10.254, 18.299], [2.981, 1.592, 14.347], [7.353, 0.305, 11.966], [0.232, 2.132, 14.931], [7.228, 2.118, 10.87], [2.6, 7.025, 17.602], [9.93, 8.131, 15.174], [9.023, 5.642, 15.81], [9.985, 10.263, 14.577], [1.187, 8.909, 17.807], [4.856, 1.649, 13.992], [5.731, 2.262, 15.673], [9.195, 1.035, 19.309]]}, "structure_after_r2SCAN": {"cell_angstrom": [10.5, 10.5, 29.0], "elements": "Si O O Si O O O O O O O O O O Si O O O O Si O Si O Si O O O Si O O Si O Si Si O O O O O Si O O Si Si Si Si Si O O O O O O Si Si O O O Si Si Si Si O O O O O O Si Si O O O O Hf O O Hf Hf O O Hf O O O O O Hf Hf O O Hf Hf O O Hf O O O O O Hf O O O Hf Hf Hf O O Hf O O O Hf O O O O O O O O Hf O Hf Hf Hf Hf O O O O O O O O Hf Hf Hf Hf O O O O Sn Ce O O Ce Sn O O O O Sn O Ce O O O O O Ce O Sn O O", "tags": "100111110011010010000000101011011001100100010100000110010011110011111001221221222221111112221121211121212221121212221122112211212111221212221111111111111111111111111111", "positions_angstrom": [[5.662, 5.374, 9.708], [6.033, 1.217, 6.14], [3.886, 8.082, 8.456], [4.11, 4.384, 12.168], [9.437, 0.998, 12.052], [2.412, 7.924, 14.156], [10.296, 0.529, 9.521], [9.014, 3.878, 11.724], [4.447, 2.524, 7.867], [1.002, 2.716, 5.103], [1.338, 1.445, 11.673], [7.084, 4.796, 10.169], [8.086, 0.843, 7.826], [1.342, 7.909, 9.513], [3.244, 1.565, 8.396], [6.092, 9.52, 7.672], [8.648, 9.276, 12.884], [9.304, 9.105, 7.875], [6.905, 5.936, 5.869], [1.547, 9.244, 5.707], [5.449, 5.414, 8.119], [9.769, 4.477, 8.336], [0.288, 3.91, 7.236], [2.596, 6.413, 5.83], [8.569, 6.654, 13.307], [10.462, 9.365, 5.428], [8.044, 9.956, 10.125], [6.982, 0.121, 6.842], [3.497, 5.691, 12.915], [4.517, 4.679, 10.614], [2.14, 1.703, 5.718], [1.562, 7.017, 11.864], [5.396, 8.098, 11.114], [4.805, 9.402, 8.643], [7.857, 9.764, 5.774], [8.922, 3.314, 9.11], [4.109, 8.031, 12.083], [8.753, 5.523, 7.646], [1.642, 5.239, 5.232], [2.872, 1.905, 11.45], [5.622, 3.816, 5.967], [9.032, 7.354, 5.811], [8.516, 5.862, 6.082], [8.408, 7.834, 12.218], [4.952, 2.414, 6.316], [0.143, 0.511, 11.122], [9.152, 8.893, 6.24], [4.192, 6.049, 5.81], [2.104, 0.169, 5.166], [2.278, 7.878, 5.125], [9.487, 4.816, 5.221], [2.846, 2.006, 9.84], [4.227, 1.231, 11.942], [5.515, 5.344, 6.483], [2.284, 7.912, 8.207], [5.252, 9.46, 10.221], [2.138, 6.531, 7.385], [2.01, 1.713, 7.354], [8.936, 10.375, 8.851], [2.92, 7.205, 12.852], [0.626, 8.016, 10.943], [8.024, 3.504, 10.465], [3.814, 0.082, 8.234], [1.738, 9.137, 7.31], [0.166, 5.138, 9.543], [0.685, 9.512, 11.518], [5.57, 6.919, 10.083], [2.738, 3.49, 11.919], [8.568, 7.184, 14.91], [0.465, 4.179, 5.646], [3.65, 2.209, 5.368], [6.824, 8.096, 11.869], [6.983, 10.354, 23.65], [1.736, 3.343, 23.668], [1.774, 8.34, 19.428], [1.736, 10.348, 23.656], [4.179, 6.84, 23.717], [4.953, 10.354, 18.162], [5.608, 3.343, 22.176], [9.423, 3.347, 23.714], [6.983, 3.35, 23.644], [0.363, 10.348, 22.184], [9.425, 6.85, 23.708], [2.926, 3.667, 19.22], [1.275, 10.339, 15.334], [8.01, 3.778, 19.018], [9.057, 0.443, 16.421], [1.772, 1.824, 15.802], [8.945, 4.952, 17.609], [1.735, 6.85, 23.666], [4.179, 3.338, 23.712], [0.365, 3.35, 22.193], [1.524, 5.14, 19.544], [0.307, 4.706, 13.484], [9.748, 5.098, 21.898], [4.389, 3.171, 17.942], [1.772, 8.596, 21.704], [8.873, 9.045, 18.822], [4.325, 7.631, 16.034], [7.968, 1.567, 14.149], [7.02, 8.598, 21.699], [2.375, 8.641, 16.083], [9.746, 8.599, 21.892], [7.922, 6.371, 18.685], [1.775, 5.1, 21.711], [8.278, 8.598, 23.281], [3.027, 1.591, 23.289], [7.242, 8.367, 19.478], [0.491, 6.874, 20.071], [7.021, 5.106, 21.695], [7.272, 1.865, 19.645], [4.178, 10.34, 23.714], [0.601, 3.334, 20.135], [9.424, 10.348, 23.707], [8.274, 1.598, 23.278], [7.018, 1.599, 21.692], [0.887, 10.364, 19.967], [5.681, 10.353, 13.795], [9.747, 1.601, 21.894], [4.492, 1.591, 21.893], [1.016, 1.468, 17.757], [5.187, 3.587, 13.019], [4.497, 5.094, 21.902], [3.027, 8.59, 23.29], [5.692, 3.307, 20.086], [6.572, 5.099, 19.611], [8.275, 5.098, 23.281], [4.316, 7.059, 18.194], [5.609, 10.344, 22.182], [8.374, 3.331, 16.33], [3.712, 1.33, 18.794], [6.253, 10.366, 19.843], [1.771, 1.603, 21.704], [4.495, 8.592, 21.899], [5.176, 5.112, 18.071], [6.985, 6.849, 23.66], [3.039, 6.558, 19.719], [0.366, 6.849, 22.19], [5.614, 6.844, 22.187], [3.03, 5.091, 23.294], [1.844, 1.834, 19.562], [3.655, 9.013, 18.979], [5.913, 8.402, 17.997], [9.574, 7.491, 11.078], [6.15, 1.856, 17.954], [5.585, 9.024, 15.39], [0.601, 4.683, 11.556], [7.103, 7.809, 15.097], [3.057, 3.122, 16.564], [9.043, 3.645, 14.247], [7.312, 1.583, 16.177], [5.747, 6.899, 20.084], [3.814, 10.103, 16.34], [0.298, 4.964, 17.948], [6.44, 10.331, 16.582], [10.095, 10.464, 18.171], [2.853, 1.756, 14.169], [7.275, 0.398, 11.929], [0.094, 2.307, 14.815], [7.145, 2.204, 10.819], [2.382, 7.174, 17.492], [9.748, 8.267, 15.123], [8.805, 5.776, 15.693], [9.848, 10.385, 14.485], [0.992, 9.115, 17.658], [4.752, 1.758, 13.908], [5.613, 2.434, 15.54], [8.959, 1.256, 19.107]]}, "run_times": ["melt and quench of 2 cells with the learned potential PET-MAD, 64 runs (168 atoms): 2,200 to 5,643 s each on 4 vCPUs (AMD EPYC, Intel Xeon).", "r²SCAN relaxation, 127 runs (168 atoms): 482 to 7,716 s each on 16 vCPUs (AMD EPYC, Intel Xeon).", "HSE06 single point, 4 runs (168 atoms): 494 to 1,278 s each on 16 vCPUs (AMD EPYC, Intel Xeon)."]}